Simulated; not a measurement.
{"formula": "LaNiSb", "space_group": "P6_3/mmc", "property": "surface energy and work function", "of": {"face": "(1 0 -1 0)", "termination": "NiSb, with 2 La at 1.27 Å beneath it as cut"}, "method": {"name": "r²SCAN on a slab", "program": "dft", "known_error": "In our r²SCAN tests, work functions were 0.2 eV too low on average and up to 0.7 (37 faces of 16 crystals), and five elements' mean surface energies within 21% of measurement; compounds' are untested."}, "notes": ["The slab has no spin, so any moment that Ni would take up at the face is left out.", "The surface stress is rough: in our test on one face of a metal, it went from 0.8 to 1.9 N/m with the mesh and the thickness.", "The cut breaks 10.7 La–Ni (3.32 Å), 10.7 La–Sb (3.32 Å) and 10.7 Ni–Sb (2.54 Å) bonds per nm², for the two new faces together.", "The slab is bare and stoichiometric. A learned potential (PET-OMat) chose its cut and starting positions, from which r²SCAN relaxed it. A reconstruction may have been missed, and no other thickness was tried.", "The values leave out spin–orbit coupling."], "caution": "Some of these results are doubtful; see the notes after them.", "values": {"surface_energy_J_per_m2": 1.24, "work_function_eV": 4.09, "tensile_surface_stress_averaged_over_directions_N_per_m": -0.5, "outer_atoms_move_out_from_slab_middle_A": {"Ni": -0.44, "Sb": 0.0}}, "structure": {"cell": {"a": 4.396, "c": 8.54}, "sites": [["La", "2a", 0, 0, 0], ["Ni", "2c", "1/3", "2/3", 0.25], ["Sb", "2d", "1/3", "2/3", 0.75]], "relaxed_in": "r²SCAN", "starting_structure": "a calculated one from the Materials Project", "slab": {"atoms": 24, "thickness_A": 15.2, "surface_cell": {"a": 4.4, "b": 8.54, "gamma": 90.0}}}, "ground_state": {"method": "r²SCAN", "program": "dft", "energy_above_hull_meV_per_atom": 55, "magnetic_order": "none"}, "notes_on_the_results": {"notes": ["Relaxing forms new Ni–Sb bonds of 2.58 Å in place of severed ones.", "It moves Ni atoms by up to 1.5 Å, so the values are of a face that has rearranged, and may no longer end as it was cut.", "Another cut of this face gives 1.25 J/m²."]}, "run_times": {"this_property": ["The learned potential PET-OMat, first guess at the structure, which DFT may not use (6 atoms): 8 s on 4 vCPUs (AMD EPYC).", "The learned potential PET-OMat, screening and relaxations of candidate slabs, 3 runs (at most 112 atoms): from 27 s (1 face) to 6.7 min (13 faces) on 16 vCPUs, summing to 8.4 min.", "r²SCAN relaxation in a fixed cell, 5 runs (cell with vacuum): from 13 s (12 atoms, 81 k-points, 4 steps) to 95 s (30 atoms, 36 k-points, 5 steps) on 16 vCPUs (AMD EPYC), summing to 4.4 min.", "r²SCAN single point, 5 runs: from 36 s to 59 s (both of those: 24 atoms, 91 k-points, cell with vacuum) on 16 vCPUs (AMD EPYC), summing to 3.8 min.", "r²SCAN single point, 4 runs: from 14 s (6 atoms, 1,352 k-points) to 87 s (6 atoms, 1,495 k-points) on 4 vCPUs (AMD EPYC), summing to 3.4 min.", "Together these used 4.7 vCPU-hours.", "These runs were for 5 cuts of its faces together."]}}